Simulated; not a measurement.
{"series": "On bare CaO(100), one Ca atom takes one HCOO after another", "what_changes": "their number", "about": "These values are gathered from the members' own records, and the series may have further members that aren't given here. A pair of members is compared in the methods that have both. The methods disagree on it if two put it in opposite orders, each by more than any stated margin, and it's otherwise too close to tell if one is within that margin. Signs are counted likewise. A percentage is null where the mean size is within the margin. Agreement between methods doesn't show that they're right.", "quantities": [{"quantity": "the energy to take up the last ligand from its acid, in eV", "methods_and_checks": ["A model of a step in thermal atomic layer etching. Materials and reagents are varied systematically, so this pair needn't be a known or workable etch. Each value is the energy of its equation's right side less the left, so a large positive one is a very unfavourable step. What isn't in square brackets is a gas. Each gas is the one written molecule, though some would condense or form dimers, as those of Al and Ga do strongly. Plane-wave PAW DFT, with no zero-point terms. Learned potentials proposed the structures, r²SCAN+rVV10 converged them, and any other method is a single point on those. RPBE has no dispersion term, so can put a state that dispersion binds, as it does a large adsorbed molecule, far too high. This sort missed our check against whether acetylacetone etches oxide powders continuously, a little or not at all, which tests only an order. Over 9 cases, the energy of an atom's whole removal from one flat face in r²SCAN+rVV10 put 7 of 20 like pairs (35%) in the measured order, where the mark was 75% and chance gives 50%. So these energies alone don't tell which oxides an acid etches. No other acid was tested. Split afterwards, 4 of 6 pairs of one valence were right, but only 3 of the other 14. The likely reason is that these energies lack the entropy of the gas that is used up, and so favour a metal that takes more ligands. With two or more ligands on the atom, one search alone can miss a far lower form. "], "members": [{"member": "1", "note": "[surface] + HCOOH → [Ca with 1 HCOO, 1 H].", "r²SCAN+rVV10": -2.32, "HSE06-D3(BJ)": -2.38, "rev-vdW-DF2": -2.07, "RPBE": -1.61, "ωB97M-V": -2.3}, {"member": "2", "note": "[Ca with 1 HCOO, 1 H] + HCOOH → [Ca with 2 HCOO, 2 H]. By a learned potential, the surface with 2 HCOO on its Ca atom and 2 H on its O atoms is metastable by about 0.3 eV.", "r²SCAN+rVV10": -2.04, "HSE06-D3(BJ)": -1.97, "rev-vdW-DF2": -1.76, "RPBE": -1.09, "ωB97M-V": -2.0}], "agreement": {"margin": 0.03, "all methods but RPBE": {"on_each_member's_sign": {"agree": 2, "disagree": 0}, "on_each_pair's_order": {"agree": 1, "disagree": 0}}, "all methods": {"on_each_member's_sign": {"agree": 2, "disagree": 0}, "on_each_pair's_order": {"agree": 1, "disagree": 0}}, "HSE06-D3(BJ) against r²SCAN+rVV10": {"on_each_member's_sign": {"agree": 2, "disagree": 0}, "on_each_pair's_order": {"agree": 1, "disagree": 0}, "mean_difference": 0.005, "mean_absolute_difference_as_percent_of_the_mean_size": 3.0, "mean_absolute_difference_in_changes_between_members_as_percent_of_their_mean_size": 46.4}, "rev-vdW-DF2 against r²SCAN+rVV10": {"on_each_member's_sign": {"agree": 2, "disagree": 0}, "on_each_pair's_order": {"agree": 1, "disagree": 0}, "mean_difference": 0.265, "mean_absolute_difference_as_percent_of_the_mean_size": 12.2, "mean_absolute_difference_in_changes_between_members_as_percent_of_their_mean_size": 10.7}, "ωB97M-V against r²SCAN+rVV10": {"on_each_member's_sign": {"agree": 2, "disagree": 0}, "on_each_pair's_order": {"agree": 1, "disagree": 0}, "mean_difference": 0.03, "mean_absolute_difference_as_percent_of_the_mean_size": 1.4, "mean_absolute_difference_in_changes_between_members_as_percent_of_their_mean_size": 7.1}, "RPBE against r²SCAN+rVV10": {"on_each_member's_sign": {"agree": 2, "disagree": 0}, "on_each_pair's_order": {"agree": 1, "disagree": 0}, "mean_difference": 0.83, "mean_absolute_difference_as_percent_of_the_mean_size": 38.1, "mean_absolute_difference_in_changes_between_members_as_percent_of_their_mean_size": 85.7}}}]}